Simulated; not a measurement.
{"formula": "Ag2PbPuBr8", "space_group": "P-1", "property": "magnetic ground state among collinear orders", "method": {"name": "r²SCAN+U (U = 1 eV on Pu)", "program": "dft", "known_error": "Our tests don't give its error for the magnetic order of a compound of Np or Pu, and it can choose the wrong order, or give one to a crystal that really has none."}, "notes": ["The moments are spins alone, and a site's is that within a sphere whose radius is about 0.4 of its atom's shortest bond.", "A label such as Br1 counts that element's sites, in the structure's order.", "The values with spin–orbit coupling rest on a further run, with no atom moved and the spins started along c. All the others leave it out. A small change in an actinide's spin doesn't show that the coupling matters little.", "The moments on plutonium are the spins alone, without the orbital moment, which opposes the spin and is usually as large or larger. The real moments on plutonium, and their order, may be quite different, or they may vanish. With five 5f electrons plutonium's real moment is about 1 μB at most, and with six it is zero, so a larger spin here doesn't mean a larger real moment."], "caution": "Some of these results are doubtful; see the notes after them.", "structure": {"cell": {"a": 6.896, "b": 7.069, "c": 8.892, "alpha": 71.67, "beta": 90.44, "gamma": 78.69}, "sites": [["Ag", "2i", 0.4959, 0.3138, 0.1909], ["Pb", "1a", 0, 0, 0], ["Pu", "1b", 0, 0, 0.5], ["Br", "2i", 0.094, 0.2572, 0.206], ["Br", "2i", 0.1249, 0.223, 0.6748], ["Br", "2i", 0.3717, 0.7612, 0.5166], ["Br", "2i", 0.4101, 0.7402, 0.0798]], "relaxed_in": "r²SCAN+U (U = 1 eV on Pu)", "starting_structure": "a calculated one from the Alexandria database"}, "values": {"magnetic_order": "ferromagnetic", "kind_of_order_is_decided_in_this_method": false, "net_moment_μB_per_formula_unit": 4.0, "magnetisation_T": 0.12, "site_moments_μB": {"Pu": 4.12, "Br1": -0.03, "Br2": -0.04, "Br3": -0.05}, "with_spin_orbit": {"sizes_of_spin_moments_μB": {"Pu": 3.89}, "net_spin_moment_μB_per_formula_unit": 3.87}, "without_it_on_the_same_k_points": {"sizes_of_spin_moments_μB": {"Pu": 4.12}, "net_spin_moment_μB_per_formula_unit": 4.0}, "list_of_orders": [{"order": "spins opposed in none of the Pu–Pu pairs at 6.90 Å, none at 7.07 Å and all at 8.89 Å", "energy_meV_per_magnetic_atom": -0.9}, {"order": "spins opposed in none of the Pu–Pu pairs at 6.90 Å, all at 7.07 Å and none at 8.89 Å", "energy_meV_per_magnetic_atom": -0.6}, {"order": "spins opposed in none of the Pu–Pu pairs at 6.90 Å, all at 7.07 Å and all at 8.89 Å", "energy_meV_per_magnetic_atom": -0.2}, {"order": "spins opposed in all of the Pu–Pu pairs at 6.90 Å, all at 7.07 Å and all at 8.89 Å", "energy_meV_per_magnetic_atom": -0.1}, {"order": "parallel spins", "energy_meV_per_magnetic_atom": 0}]}, "ground_state": {"method": "r²SCAN+U", "program": "dft", "energy_above_hull_meV_per_atom": 29}, "notes_on_the_results": {"notes": ["By their coarse meshes of k-points, the list's energies can be several meV off.", "The lowest orders that were compared lie within 1 meV per magnetic atom of each other, so in this method the crystal would order only below about 10 K, if at all, unless other pairs of spins couple more strongly.", "The magnetic order is undecided, since the lowest states are too close to rank with confidence. One of them has opposed spins and no net moment, and the values are for another.", "This is the lowest state found from eight collinear starts. The list's distances and energies, per Pu, are from rougher runs with fewer k-points, on the structure relaxed from parallel spins. With the full k-points, and relaxed only where that promised a gain, the best other state lies within 0.1 meV per Pu of it. The list leaves out further states, from 0.0 up.", "The electrons with a U may settle in several states, and this is the lowest that a search found in this cell."]}}